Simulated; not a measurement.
{"formula": "BiFePtO6", "space_group": "P-31c", "property": "orbital make-up of the electronic states", "method": {"name": "r²SCAN+U (U = 2.5 eV on Fe), with Löwdin's projections of the states", "program": "our DFT code", "known_error": "In our tests on eleven compounds of Cr to Ni, VASP's U, which acts on other orbitals than our DFT code's, gave the d states 1 to 9 points more of the valence edge, in one made the lowest empty state another band's, and moved the d states' centre up by up to 0.4 eV and the anion's p down by up to 0.6 in the five where those were compared, while another choice of orbitals often changes a share by 10 to 60% of itself."}, "notes": ["Our DFT code projects the states on free atoms' orbitals, made orthogonal by Löwdin's method, and our own script averages over energy, so counts and shares are approximate.", "A shell's centre is the mean energy of the middle 80% of its filled states, over all its element's atoms, and its marks are the means around their 10% and 90% points. Its count includes its share of the bonds, so a formally empty shell has one too.", "What a shell has below the lowest energy that is counted, as in the 2s bands of N, O and F, is left out, so its count can be short.", "Energies are from the Fermi level, and states are counted down to −12 eV, or −17 for Bi 6s. A shell may have gaps between its marks, so its centre is a mean and needn't be a level. Weight in a distant band can pull a mark far out, and the centre too.", "The U lowers the filled states of the shell that it acts on and raises the empty ones, so these figures depend on its size.", "Densities of states are of both spins, and are converged to about 5%, except beside narrow peaks and in dips. Those at the Fermi level are averaged over about 0.1 eV, so beside a steep edge they take in its tail.", "The rest of the states lies in shells that aren't named, such as most elements' outer s, or in no orbital, as between the atoms. Most metals' empty p shells aren't projected on, so their neighbours' counts and shares take in part of that weight.", "These states are calculated without spin–orbit coupling, which would split Bi 6p and Pt 5d.", "The remaining notes are on the crystal's structure and ground state.", "r²SCAN+U can choose the wrong magnetic order, or give one to a crystal that really has none."], "caution": "Some of these results are doubtful; see the notes after them.", "values": {"filled_shells": {"Bi 6s": {"electrons_per_atom": 1.3, "centre_eV": -9.51, "lower_mark_eV": -10.6, "upper_mark_eV": -2.7}, "Bi 6p": {"electrons_per_atom": 1.1, "centre_eV": -5.18, "lower_mark_eV": -7.4, "upper_mark_eV": -1.9}, "Fe 3d": {"electrons_per_atom": 5.6, "centre_eV": -6.18, "lower_mark_eV": -7.6, "upper_mark_eV": -2.2}, "Pt 5d": {"electrons_per_atom": 7.5, "centre_eV": -4.17, "lower_mark_eV": -7.0, "upper_mark_eV": -0.6}, "O 2p": {"electrons_per_atom": 4.9, "centre_eV": -3.52, "lower_mark_eV": -6.8, "upper_mark_eV": -0.9}}, "states_at_the_fermi_level_per_eV_per_atom": 0.072, "mean_states_per_eV_per_atom_in_ranges_from_the_fermi_level": {"−1.5 to 0 eV": 0.56, "−0.3 to 0 eV": 0.44, "0 to 0.3 eV": 0.022, "0 to 1.5 eV": 0.15}, "shares_at_the_fermi_level_percent": {"O 2p": 65, "Pt 5d": 26, "Fe 3d": 4, "Bi 6s": 2, "the rest": 3}, "states_at_the_fermi_level_per_eV_per_atom_of_its_element": {"Bi 6s": 0.01, "Bi 6p": 0.003, "Fe 3d": 0.025, "Pt 5d": 0.17, "O 2p": 0.071}}, "structure": {"cell": {"a": 5.145, "c": 9.208}, "sites": [["Bi", "2b", 0, 0, 0], ["Fe", "2c", "1/3", "2/3", 0.25], ["Pt", "2d", "2/3", "1/3", 0.25], ["O", "12i", -0.001, 0.3517, 0.6323]], "relaxed_in": "r²SCAN+U (U = 2.5 eV on Fe)", "starting_structure": "a calculated one from the Alexandria database"}, "ground_state": {"method": "r²SCAN+U", "program": "our DFT code", "energy_above_hull_meV_per_atom": 74, "magnetic_order": "antiferromagnetic"}, "notes_on_the_results": {"notes": ["Averaged over about 0.1 eV, the curve that gives the ranges' means has 0.171 at its own Fermi level, so the figures at the Fermi level depend much on how the states are smeared and sampled.", "Within 1.5 eV of the Fermi level the density of states, per eV and atom and averaged over about 0.1 eV, is highest (0.74) at −0.70 eV. Within 1.5 eV of the Fermi level it is lowest (0.000) at the upper end of that range.", "The remaining notes are on the crystal's structure and ground state.", "The electrons with a U may settle in several states, and this is the lowest that a search found in this cell.", "The crystal comes out as a metal with its U, which suits insulators: a U favours moments, and an order of charges or orbitals that would open a gap can be missed."]}, "run_times": {"this_property": ["Our DFT code, r²SCAN+U single point with density of states (36 atoms, 112 k-points, 728-point k-mesh for the density of states, spin-polarised): 2.8 min on 16 vCPUs (AMD EPYC)."]}}